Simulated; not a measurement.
{"formula": "Zr6OS", "space_group": "R-3", "property": "optical response and colour of a metal", "method": {"name": "r²SCAN", "program": "dft", "known_error": "In our tests on 21 metals, its reflectance near 633 nm missed the measured one by 4 percentage points in the median, but by 19 to 28 in copper, TiN and AuAl₂, and in an earlier test by 38 in VN."}, "notes": ["The spectrum is that of independent particles, without local fields or spin–orbit coupling. The free electrons' damping isn't calculated, but taken as 0.1 eV. The transitions between bands are smeared by 0.1 eV, and their lifetimes, which would smooth peaks and dips, are left out.", "A reflectance is a flat surface's at normal incidence, and the colour is that of its mirror reflection in daylight. They and ε are means over polarisations. The film is free-standing and has that mean ε, and the sunlight is AM1.5G. The sphere is far smaller than the wavelength, and a value for a range is a mean over photon energy.", "The lowest plasmon is taken as the first energy at which ε₁ rises through zero with an ε₂ under 2, or under 5 if that zero is sharp. The strongest peak of energy loss can lie far higher. Over 8 eV ε₁ often grazes zero, so the plasmon can be many eV wide, and another zero could have counted. Its energy hasn't been tested against measurement."], "values": {"unscreened_plasma_energy_of_free_electrons_eV": 2.22, "least_unscreened_plasma_energy_over_polarisations_eV": 2.13, "polarisation_of_plasmon_and_onset": "along c", "lowest_plasmon_eV": 15.55, "interband_onset_eV": null, "reflectance_percent": {"450 nm": 54, "550 nm": 53, "633 nm": 53, "650 nm": 53}, "permittivity_at_633_nm": {"ε1": 4.6, "ε2": 23}, "interband_ε2": {"0.5 eV": 40, "0.75 eV": 37, "1 eV": 36, "1.25 eV": 33, "1.5 eV": 26, "2 eV": 23, "3 eV": 15, "5 eV": 7.4}, "colour_CIELAB": {"L*": 78, "a*": 1, "b*": 0, "C*": 1}, "sunlight_absorbed_by_an_opaque_piece_percent": 45, "daylight_through_a_10_nm_film_percent": 21, "width_of_hyperbolic_range_eV": 0.0, "absorption_of_a_small_sphere_in_water_um2_per_um3": {"400 to 700 nm": 13, "700 to 1350 nm": 4.6}, "mean_interband_ε2_from_800_to_2500_nm": 34}, "structure": {"cell": {"a": 5.797, "c": 16.394}, "sites": [["Zr", "18f", 0.0045, 0.3462, 0.5897], ["O", "3a", 0, 0, 0], ["S", "3b", 0, 0, 0.5]], "relaxed_in": "r²SCAN", "starting_structure": "a calculated one from the Alexandria database"}, "ground_state": {"method": "r²SCAN", "program": "dft", "energy_above_hull_meV_per_atom": 56, "magnetic_order": "none"}, "notes_on_the_results": {"notes": ["The free electrons' plasma energy is 2.22 eV (2.1 across c and 2.4 along c). The plasmon is given for light polarised along c, where the crystal conducts best. That polarisation's ε₁ first rises through zero at 0.38 eV, but with an ε₂ of 68 that is too damped to count as a plasmon. The lowest zero that is sharp, or has little loss, is the plasmon at 15.55 eV.", "For light polarised along c, the ε₂ of the transitions between bands is already over 1 at 0.3 eV, the lowest energy that is looked at, so no onset is given. A clear window, in which it stays under 1 just above the plasmon, is looked for only where the plasmon lies under 5 eV.", "The absorption of a small sphere of it in water has no strong, clear peak between 0.5 and 5 eV, but rises to 64 μm² per μm³ by 5 eV. The sphere's plasmon needs ε₁ near −3.5 and a small ε₂.", "From 2.52 eV to 2.78 eV, ε₁ is negative for one polarisation and positive for another. But to count as hyperbolic it has to be larger in size than ε₂ in both, and no such range is 0.05 eV wide. Within that stretch it comes nearest at 2.60 eV, where ε is −1.1 + 20i across c and 0.87 + 17i along c."]}, "run_times": {"this_property": ["r²SCAN single point with independent-particle optics (8 atoms, 432 k-points, 120 bands, k·p interpolation between the k-points): 77 s on 4 vCPUs (AMD EPYC)."]}}